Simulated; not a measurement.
{"formula": "Mg2CdO3", "space_group": "P-3m1", "property": "point defect", "of": {"defect": "F on O's site", "site": ["O", "1b", 0, 0, 0.5]}, "method": {"name": "r²SCAN supercell at one k-point, searched from several starting structures in PBEsol, corrected for its size, and set against HSE06's band edges", "program": "VASP 6.6.1, with our DFT code for the band edges and the permittivity, and pydefect 0.10.1 for the correction"}, "notes": ["The remaining notes are on the crystal's structure and ground state.", "The gap in r²SCAN is typically 20 to 30% too narrow, by our tests."], "caution": "Some of these results are doubtful; see the notes after them.", "values": {"host_band_gap_eV": 3.65, "stable_charges": [1, 0], "further_charges_may_be_stable": true, "transition_levels": [{"charges": "+1/0", "above_valence_band_eV": 3.62, "below_conduction_band_eV": 0.03, "kind": "shallow donor"}], "formation_energy_with_fermi_level_at_valence_band_top_eV": {"+1": -2.11, "0": 1.51}, "formation_energy_with_fermi_level_in_mid_gap_eV": -0.28, "growth_for_these_energies": {"favours_the_defect": "most", "chemical_potentials_from_elements_at_0_K_eV": {"F": -4.04, "O": -2.51}, "in_equilibrium_with": ["the phases into which the crystal would decompose, in its place", "elemental Cd", "solid CdO from the Materials Project", "solid MgO from the Materials Project", "solid MgF₂ from the Materials Project"]}}, "structure": {"cell": {"a": 3.08, "c": 7.702}, "sites": [["Mg", "2d", "1/3", "2/3", 0.344], ["Cd", "1a", 0, 0, 0], ["O", "1b", 0, 0, 0.5], ["O", "2d", "1/3", "2/3", 0.8055]], "relaxed_in": "r²SCAN", "starting_structure": "a calculated one from the Open Quantum Materials Database"}, "ground_state": {"method": "r²SCAN", "program": "our DFT code", "energy_above_hull_meV_per_atom": 53, "magnetic_order": "none"}, "notes_on_the_results": {"notes": ["Charges from +1 to −1 were calculated, in a supercell of 72 atoms whose images lie 9.9 Å apart. There, at one mean-value k-point, away from Γ, VASP relaxed ten defect structures with PBEsol, and then, with r²SCAN, the best at each charge that the defect held. A relaxation stops, often at its first step in the second functional, once it is predicted to gain under 4 meV more in the first or 8 meV in the second, and that gain is counted. One that runs out of steps may have up to 50 meV left. The size correction (after Kumagai and Oba) uses a static permittivity of 12.3 to 13.3 by axis. Of two sites it is on the one that is lowest at a charge of +1, by 0.00 eV in PBEsol. Its other charges were started only there, and on another site its levels may differ.", "Aligned by the mean electrostatic potential, HSE06's valence-band top lies 0.80 eV below r²SCAN's, and its conduction-band bottom 0.13 eV above r²SCAN's, whose gap is 2.72 eV with the supercell's settings. Unless it is said below, a deep level stays put while those edges move, so its depth changes by that edge's shift.", "The level (+1/0) is shallow: no deeper state of its electron was found by a search that began in PBEsol, and a hydrogen-like model with a calculated band mass of 0.33 free-electron masses binds it by roughly 0.026 eV.", "At a charge of +1, it has 6 Mg at 2.24 to 2.28 Å, where O had 6 Mg at 2.15 Å.", "These energies put the crystal 53 meV per atom above its competing phases of other formulas, so it is taken as level with them, which narrows the chemical potentials' range or fixes them.", "At a charge of −1 the extra electrons spread widely from each of the search's usual starting structures that settled in PBEsol, whose conduction band lies too low. So three distorted starting structures were relaxed again at a k-point where that band lies 0.57 eV higher. None gave a settled structure with those electrons localised in the gap. A DX centre isn't ruled out.", "F₂ and O₂ are taken as no richer than at 1000 K and 1 bar, and all else is at 0 K. With the Fermi level less than 2.11 eV above the valence-band top its energy is below zero, so it would form until it had pushed the Fermi level back. No growth is in equilibrium with so unstable a crystal. Its own atoms' chemical potentials are on average 0.05 eV higher than those that are used, and one element's may be many times that, which would shift the formation energies, but not the levels.", "Only the nearest neighbours are listed, so longer bonds may be left out. HSE06 often makes so wide a gap too narrow, by a few tenths of an eV or, in the widest, by over 2 eV, so levels may lie further from one edge or both than is given, and one just inside the true gap may be missed. The edges' error also passes into the formation energies of charged states, and of those with a shallow or localised carrier."], "on_the_method": {"known_error": "Twenty donors' levels were 0.15 eV from measured ones on average, but the seven deeper than 0.1 eV were 0.4 off and the worst 1.4; formation energies were 0.5 eV off for Schottky and Frenkel pairs, nearly all in halides, and a like calculation of neutral oxygen vacancies was 0.8 eV off."}}, "run_times": {"this_property": ["Our DFT code, r²SCAN single point (6 atoms, 144 k-points): 4 s on 4 vCPUs (Intel Xeon 6975P-C).", "Our DFT code, HSE06 single point with band energies (6 atoms, 144 k-points, bands at 3 k-points): 22 s on 16 vCPUs (Intel Xeon).", "Our DFT code, r²SCAN single point with band energies (6 atoms, 400 k-points, bands at 4 k-points): 8 s on 4 vCPUs (Intel Xeon).", "Our DFT code, r²SCAN DFPT Γ-point phonons, permittivity and Born charges with their ground state (6 atoms, 243 k-points, further k-points of its own for the field's response): 14 s on 16 vCPUs (AMD EPYC).", "pydefect, finite-size charge corrections, 9 runs: 2 to 3 s each on 4 vCPUs (AMD EPYC), summing to 19 s.", "Its runs, timed or not, include those on the perfect crystal, and any on an element, but not those behind its hull of competing phases."]}}